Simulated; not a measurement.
{"formula": "Na2Ni(CO3)(PO4)", "space_group": "P1", "property": "Bader charges", "method": {"name": "r²SCAN+U (U = 2.4 eV on Ni), with Bader's analysis of the density", "program": "our DFT code", "known_error": "In our tests on over 100 crystals, our DFT code's and VASP's mean charges of an element differed by 0.01 e in the median, and by about 0.3 e at most, in perchlorates, where our DFT code's match a calculation with all the electrons."}, "notes": ["Sites are numbered by element in the order of the structure's list, and are given only where an element's atoms differ by 0.05 e or more.", "A Bader charge is not an oxidation state: in a salt it's usually smaller, and in an alloy it also counts how the atoms share the space.", "Our own script averages the atoms' charges, and gives any maximum of the density on a bond between two like atoms of a non-metal or metalloid to those atoms.", "Electrons between the atoms, as in an electride, count as an atom's unless the density has a maximum there.", "The remaining notes are on the crystal's structure and ground state.", "r²SCAN+U can choose the wrong magnetic order, or give one to a crystal that really has none."], "caution": "The crystal's structure or ground state is in some doubt; see the notes after the results.", "values": {"mean_charges_e": {"Na": 0.9, "Ni": 1.5, "C": 2.38, "P": 3.87, "O": -1.36}, "charges_of_unlike_sites_e": {"O1": -1.48, "O2": -1.51, "O3": -1.53, "O4": -1.07, "O5": -1.2, "O6": -1.48, "O7": -1.47, "O8": -1.46, "O9": -1.31, "O10": -1.42, "O11": -1.3, "O12": -1.11, "O13": -1.47, "O14": -1.28}, "mean_basin_volumes_Å3": {"Na": 8.4, "Ni": 8.3, "C": 3.3, "P": 2.8, "O": 15.6}}, "structure": {"cell": {"a": 5.024, "b": 6.431, "c": 8.85, "alpha": 88.52, "beta": 88.99, "gamma": 89.69}, "sites": [["Na", "1a", 0, 0, 0], ["Na", "1a", 0.0017, 0.4696, 0.993], ["Na", "1a", 0.0312, 0.6977, 0.3422], ["Na", "1a", 0.4852, 0.9746, 0.5122], ["Ni", "1a", 0.024, 0.248, 0.5973], ["Ni", "1a", 0.4681, 0.7395, 0.9045], ["C", "1a", 0.5307, 0.7374, 0.1813], ["C", "1a", 0.9512, 0.2406, 0.33], ["P", "1a", 0.5325, 0.2381, 0.826], ["P", "1a", 0.9484, 0.7437, 0.6771], ["O", "1a", 0.0154, 0.5551, 0.5822], ["O", "1a", 0.0197, 0.93, 0.5704], ["O", "1a", 0.0925, 0.7461, 0.8275], ["O", "1a", 0.1805, 0.2506, 0.3957], ["O", "1a", 0.3064, 0.7315, 0.1085], ["O", "1a", 0.3834, 0.2306, 0.6785], ["O", "1a", 0.4628, 0.4285, 0.9212], ["O", "1a", 0.4696, 0.0482, 0.9315], ["O", "1a", 0.5316, 0.7503, 0.3219], ["O", "1a", 0.6443, 0.7554, 0.7134], ["O", "1a", 0.7417, 0.729, 0.0975], ["O", "1a", 0.7576, 0.2453, 0.4268], ["O", "1a", 0.8393, 0.237, 0.7925], ["O", "1a", 0.9296, 0.2325, 0.1906]], "relaxed_in": "r²SCAN+U (U = 2.4 eV on Ni)", "starting_structure": "a calculated one from the Alexandria database"}, "ground_state": {"method": "r²SCAN+U", "program": "our DFT code", "energy_above_hull_meV_per_atom": 59, "magnetic_order": "ferromagnetic", "kind_of_order_is_decided_in_this_method": false}, "notes_on_the_results": {"notes": ["The remaining notes are on the crystal's structure and ground state.", "Another structure of this formula, one from the Materials Project in space group P2_1/m, lies 22 meV per atom below the crystal.", "The magnetic order is undecided, since the lowest states are too close to rank with confidence.", "The ground state's Fermi level lies about 0.5 eV below a gap of about 2.3 eV, with 2 holes between them for every 24 atoms.", "The crystal comes out as a metal with its U, which suits insulators: a U favours moments, and an order of charges or orbitals that would open a gap can be missed."]}, "run_times": {"this_property": ["Our DFT code, r²SCAN+U single point with Bader charges (24 atoms, 300 k-points, spin-polarised): 6.9 min on 16 vCPUs (Intel Xeon)."]}}